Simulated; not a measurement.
{"formula": "VFeB", "space_group": "Pmma", "property": "a calculation that gave no result", "of": {"calculation": "magnetocrystalline anisotropy", "settings": {"functional": "r2SCAN", "self-consistent": false}}, "method": {"name": "magnetocrystalline anisotropy, for the crystal as relaxed in r²SCAN", "program": "dft"}, "notes": ["The remaining notes are on the crystal's structure and ground state.", "r²SCAN puts the magnetic metals Cr, Fe and Co too low in energy beside many of their compounds, so one that has been made can seem unstable, most of all where that element is among its competing phases.", "A non-collinear magnetic order, of which none was calculated, may be lower.", "r²SCAN can give a metal moments that are too large, or that the real one lacks, and can choose the wrong order."], "structure": {"cell": {"a": 9.907, "b": 2.981, "c": 5.78}, "sites": [["V", "2e", 0.25, 0, 0.146], ["V", "4i", 0.045, 0, 0.7687], ["Fe", "2f", 0.25, 0.5, 0.8019], ["Fe", "4j", 0.1234, 0.5, 0.4249], ["B", "2e", 0.25, 0, 0.5515], ["B", "4j", 0.086, 0.5, 0.0522]], "relaxed_in": "r²SCAN", "starting_structure": "a calculated one from the Alexandria database"}, "ground_state": {"method": "r²SCAN", "program": "dft", "energy_above_hull_meV_per_atom": 115, "magnetic_order": "antiferromagnetic"}, "notes_on_the_results": {"notes": ["The anisotropy is not settled, since the spins' response to spin–orbit coupling comes out unstable. An unstable response may be the method's fault, or the calculated collinear order may be no minimum."]}, "run_times": {"this_calculation": ["r²SCAN single point with force-theorem magnetic anisotropy, stopped by an error, 3 runs (18 atoms, 256 k-points, spin-polarised): 86 s to 7.3 min each on 16 vCPUs, summing to 12 min."]}}